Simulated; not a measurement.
{"material": "R-3m Sb(0001) on P6/mmm YCo₅(0001)", "family": "joints between two conductors", "design": {"substrate": "YCo5", "film": "Sb", "fit": 1}, "method": "One abrupt interface between two stoichiometric slabs in vacuum, at 0 K, with the film strained to the substrate. Indices are on the axes of each space group's standard setting. Each crystal was relaxed beforehand in r²SCAN+rVV10 in VASP. The learned potential PET-MAD ranked its faces and endings, and with D3 chose the arrangement, and but for magnetic metals and some other magnets set the film's thinning and inner displacements and each slab's far face, which DFT holds as they are. r²SCAN+rVV10 in our DFT code (PAW, 480 eV, dipole correction) relaxed up to 6 Å on each side of the interface, and the same atoms of each slab alone, for up to three pairs of endings. The values are those of the pair with the highest work of separation less the cost of its two cuts, which is the potential's less what the bare slabs gain in DFT.", "check_against_measurements": {"summary": "The works were compared with published values for 30 pairs. The 6 pairs of solid elements, whose values rest on estimated surface energies, were 0.27 J/m² off (root mean square), but the 24 of a metal on a carbide, nitride or boride, mostly measured as liquid drops and then raised by 28% (the median by which the solid metals' calculated surface energies exceed their liquids' measured surface tensions), were 1.3 J/m² too high on average, and their differences hardly beat predicting none (1.15 against 1.26 J/m²). The work functions of 41 faces, nearly all of elements, were 0.31 eV off, and 0.11 eV too low on average. Works between other compounds, and the distance, are unchecked. About a fifth of the library was added after this comparison: most of its magnets, ordered alloys and semimetals, every crystal of over 24 atoms, and those with Pr, Nd or a noble gas.", "properties": {"work of separation": {"bar": "missed, with an error in a change of 1.18 J/m², against a bar of 0.45 and 1.44 for predicting no change", "least_change_taken_as_resolved": "1.45 J/m²"}, "contact potential": {"bar": "missed, with an error in a change of 0.41 eV, against a bar of 0.30 and 0.82 for predicting no change", "least_change_taken_as_resolved": "0.45 eV"}}}, "warnings": ["r²SCAN often makes a magnetic metal's moments too large, as it may YCo₅'s.", "Nothing tests how far the two crystals would react in time, or whether this interface could be grown. Other faces, endings or oxygen contents can give very different values."], "caution": "Some of these results are doubtful; see the notes after them.", "substrate": {"formula": "YCo5", "space_group": "P6/mmm", "lattice_lengths_A": [4.921, 4.921, 3.888], "face": "(0001)", "cells_in_the_ending": 1, "outer_planes_before_relaxing": "Co₃, YCo₂ at 1.9 Å", "on_the_relaxed_bare_face": "each element's outermost atom lies at a depth of 0.0 Å for Co and 1.9 Å for Y", "bare_work_function_eV": 4.5}, "film": {"formula": "Sb", "space_group": "R-3m", "lattice_lengths_A": [4.33, 4.33, 11.337], "face": "(0001)", "cells_in_the_ending": 1, "outer_planes_before_relaxing": "Sb, Sb at 1.5 Å", "note": "The lattice lengths are the unstrained crystal's, and the bare levels the strained film's.", "bare_work_function_eV": 4.11}, "fit": "4 cells of Sb(0001) on 3 of YCo₅(0001), with [11-20] along [1-100], in 62.9 Å² and 86 atoms; the film is strained by −1.6% and −1.6% in the plane and +2.0% along its normal", "values": {"work_of_separation_J_per_m2": 2.54, "shortest_distance_across_A": 2.61, "contact_potential_eV": -0.39}, "standard_errors": {}, "definitions": {"work_of_separation_J_per_m2": "The energy to part the interface into two relaxed slabs, with the film still strained.", "shortest_distance_across_A": "The shortest distance between an atom of the substrate and one of the film.", "contact_potential_eV": "The film's work function less the substrate's, on the bare faces that join."}, "search": ["the learned potential PET-MAD, with D3's dispersion, relaxed 32 placings of 2 pairs of endings, and has a work of separation of 2.81 J/m² for this one", "YCo₅ ends, before relaxing and in one cell of its face, in Co₃, YCo₂ at 1.9 Å", "Sb ends, before relaxing and in one cell of its face, in Sb, Sb at 1.5 Å", "the potential has no spin, and was given Ni in place of Co", "in the search, magnetic YCo₅ kept its bulk's structure throughout"], "other_endings": ["in the same DFT with YCo₅ ending in YCo₂, Co₃ at 1.9 Å, which ranks 0.85 J/m² behind: contact potential +0.22 eV and work of separation 1.65 J/m², with a bare work function of 3.89 eV for YCo₅ and Sb–Co nearest across (its joined cell's furthest atom, of Sb, moved 1.35 Å; less sure, for a rearranged joined cell)"], "bonding": "shortest distance across 2.61 Å (Sb–Co, the film's atom first); contacts within 1.17 times their covalent radii and 0.7 Å of both atoms' shortest: Sb–Co 52.4 per nm² at 2.61–2.89 Å, Sb–Y 4.8 per nm² at 3.08–3.09 Å", "magnetism": ["bulk YCo₅ is ferromagnetic, with 0.5 µB on Y (opposed) and 1.7 to 1.8 µB on Co and 7.8 µB for each formula unit, which came lowest from 10 collinear starts in VASP's r²SCAN before it was relaxed, by 117 meV for each magnetic atom; longer and non-collinear orders weren't tried, and the real crystal's may differ", "in our DFT code's spheres, which differ from VASP's, its magnetic atoms nearest the interface have 1.6 to 1.7 µB on Co, against 1.9 to 2.0 µB on Co at the bare face; inside the slab they have 1.8 µB on Co", "with spins started as in the bulk, the joined cell has 70.4 µB, and its parts 74.0"], "moments_of_the_structures_atoms_bohr_magnetons": [-0.26, 1.91, 1.91, 1.85, 1.87, 1.86, -0.26, 1.81, 1.81, 1.78, 1.79, 1.82, -0.21, 1.83, 1.85, 1.62, 1.71, 1.57, -0.26, 1.9, 1.9, 1.86, 1.87, 1.87, -0.25, 1.8, 1.81, 1.82, 1.82, 1.82, -0.2, 1.85, 1.82, 1.7, 1.71, 1.72, -0.26, 1.91, 1.9, 1.86, 1.86, 1.87, -0.26, 1.81, 1.81, 1.82, 1.82, 1.79, -0.2, 1.84, 1.82, 1.71, 1.56, 1.74, 0.0, -0.0, 0.0, -0.0, 0.0, -0.0, -0.02, -0.02, 0.0, -0.0, 0.0, 0.0, 0.0, -0.0, -0.01, -0.02, 0.0, -0.0, 0.0, 0.0, 0.0, -0.0, -0.01, -0.02, 0.0, -0.0, 0.0, 0.0, 0.0, -0.0, -0.01, -0.02], "structure": {"cell_A": [[0.0, 8.524, 0.0], [-7.382, -4.262, 0.0], [0.0, 0.0, 38.4]], "symbols": "Y Co Co Co Co Co Y Co Co Co Co Co Y Co Co Co Co Co Y Co Co Co Co Co Y Co Co Co Co Co Y Co Co Co Co Co Y Co Co Co Co Co Y Co Co Co Co Co Y Co Co Co Co Co Sb Sb Sb Sb Sb Sb Sb Sb Sb Sb Sb Sb Sb Sb Sb Sb Sb Sb Sb Sb Sb Sb Sb Sb Sb Sb Sb Sb Sb Sb Sb Sb", "substrate_atoms": 54, "positions_from_the_learned_potential_A": [[-4.92, -0.0, 7.01], [-4.92, 2.84, 7.01], [-2.46, 1.42, 7.01], [-1.23, 2.13, 8.96], [-4.92, 4.26, 8.96], [-3.69, 2.13, 8.96], [-4.92, -0.0, 10.9], [-4.92, 2.84, 10.9], [-2.46, 1.42, 10.9], [-1.23, 2.13, 12.84], [-4.92, 4.26, 12.84], [-3.69, 2.13, 12.84], [-4.92, -0.0, 14.79], [-4.92, 2.84, 14.79], [-2.46, 1.42, 14.79], [-1.23, 2.13, 16.73], [-4.92, 4.26, 16.73], [-3.69, 2.13, 16.73], [0.0, 0.0, 7.01], [-7.38, -1.42, 7.01], [-4.92, -2.84, 7.01], [-3.69, 6.39, 8.96], [-0.0, 4.26, 8.96], [-6.15, -2.13, 8.96], [0.0, 0.0, 10.9], [-7.38, -1.42, 10.9], [-4.92, -2.84, 10.9], [-3.69, 6.39, 12.84], [-0.0, 4.26, 12.84], [-6.15, -2.13, 12.84], [0.0, 0.0, 14.79], [-7.38, -1.42, 14.79], [-4.92, -2.84, 14.79], [-3.69, 6.39, 16.73], [-0.0, 4.26, 16.73], [-6.15, -2.13, 16.73], [-2.46, 4.26, 7.01], [-2.46, 7.1, 7.01], [-0.0, 5.68, 7.01], [-6.15, 2.13, 8.96], [-2.46, 0.0, 8.96], [-1.23, 6.39, 8.96], [-2.46, 4.26, 10.9], [-2.46, 7.1, 10.9], [-0.0, 5.68, 10.9], [-6.15, 2.13, 12.84], [-2.46, 0.0, 12.84], [-1.23, 6.39, 12.84], [-2.46, 4.26, 14.79], [-2.46, 7.1, 14.79], [-0.0, 5.68, 14.79], [-6.15, 2.13, 16.73], [-2.46, 0.0, 16.73], [-1.23, 6.39, 16.73], [-3.72, 3.58, 31.39], [-1.25, 3.59, 29.85], [-2.49, 5.71, 27.47], [-0.02, 5.71, 25.94], [-1.25, 3.58, 23.63], [-2.48, 5.69, 22.11], [-4.63, 2.68, 19.09], [-2.46, 4.21, 17.76], [-3.72, -0.68, 31.39], [-1.25, -0.68, 29.85], [-2.49, 1.45, 27.47], [-0.02, 1.45, 25.94], [-1.25, -0.68, 23.63], [-2.49, 1.45, 22.06], [-2.47, -1.07, 19.09], [-0.04, 0.02, 17.75], [-0.02, 5.71, 31.39], [-4.94, 1.46, 29.85], [-6.18, 3.58, 27.47], [-3.71, 3.58, 25.94], [-4.94, 1.45, 23.63], [-6.19, 3.59, 22.11], [-0.01, 5.68, 19.09], [-4.88, 0.03, 17.75], [-0.02, 1.45, 31.39], [-4.94, -2.81, 29.85], [-6.18, -0.68, 27.47], [-3.71, -0.68, 25.94], [-4.94, -2.81, 23.63], [-6.16, -0.67, 22.11], [-0.27, 2.67, 19.09], [-4.91, 5.68, 19.07]], "relaxed_positions_A": [[-4.92, 0.0, 7.01], [-4.92, 2.84, 7.01], [-2.46, 1.42, 7.01], [-1.23, 2.13, 8.96], [-4.92, 4.26, 8.96], [-3.69, 2.13, 8.96], [-4.92, 0.0, 10.9], [-4.92, 2.84, 10.9], [-2.46, 1.42, 10.9], [-1.22, 2.14, 12.82], [-4.91, 4.26, 12.83], [-3.69, 2.14, 12.83], [-4.93, -0.0, 14.72], [-4.94, 2.89, 14.74], [-2.43, 1.43, 14.76], [-1.22, 2.14, 16.69], [-5.0, 4.26, 16.8], [-3.71, 2.14, 16.69], [0.0, 0.0, 7.01], [-7.38, -1.42, 7.01], [-4.92, -2.84, 7.01], [-3.69, 6.39, 8.96], [0.0, 4.26, 8.96], [-6.15, -2.13, 8.96], [0.0, 0.0, 10.9], [-7.38, -1.42, 10.9], [-4.92, -2.84, 10.9], [-3.69, 6.39, 12.84], [-0.02, 4.27, 12.84], [-6.15, -2.14, 12.84], [0.0, -0.01, 14.7], [-7.4, -1.42, 14.76], [-4.91, -2.88, 14.77], [-3.67, 6.34, 16.83], [0.07, 4.27, 16.85], [-6.11, -2.07, 16.82], [-2.46, 4.26, 7.01], [-2.46, 7.1, 7.01], [0.0, 5.68, 7.01], [-6.15, 2.13, 8.96], [-2.46, 0.0, 8.96], [-1.23, 6.39, 8.96], [-2.46, 4.26, 10.9], [-2.46, 7.1, 10.9], [0.0, 5.68, 10.9], [-6.16, 2.13, 12.84], [-2.45, -0.0, 12.83], [-1.23, 6.39, 12.84], [-2.46, 4.27, 14.7], [-2.45, 7.09, 14.76], [-0.01, 5.68, 14.78], [-6.18, 2.18, 16.83], [-2.46, -0.02, 16.71], [-1.26, 6.33, 16.79], [-3.71, 3.58, 31.51], [-1.25, 3.59, 29.97], [-2.48, 5.71, 27.59], [-0.02, 5.71, 26.06], [-1.25, 3.58, 23.75], [-2.48, 5.68, 22.21], [-4.63, 2.68, 19.17], [-2.47, 4.16, 17.79], [-3.71, -0.68, 31.51], [-1.25, -0.67, 29.97], [-2.48, 1.45, 27.59], [-0.02, 1.45, 26.06], [-1.25, -0.68, 23.75], [-2.48, 1.44, 22.17], [-2.46, -1.07, 19.17], [-0.08, 0.04, 17.77], [-0.02, 5.72, 31.51], [-4.94, 1.46, 29.97], [-6.17, 3.58, 27.59], [-3.71, 3.58, 26.06], [-4.94, 1.45, 23.75], [-6.19, 3.59, 22.21], [-0.01, 5.68, 19.26], [-4.83, 0.06, 17.8], [-0.02, 1.45, 31.51], [-4.94, -2.8, 29.97], [-6.17, -0.68, 27.59], [-3.71, -0.68, 26.06], [-4.94, -2.81, 23.75], [-6.16, -0.67, 22.21], [-0.31, 2.66, 19.17], [-4.92, 5.69, 19.23]], "largest_force_eV_per_A": 0.063}, "notes_on_the_results": {"warnings": ["Sb has few states at its Fermi level, which its faces, strain or doping can therefore move, and it's calculated without spin–orbit coupling.", "The joined cell has rearranged, moving an atom of Sb in Sb by 1.5 Å, and another search could end elsewhere."]}, "run_times": ["structure search with the learned potential PET-MAD and D3 (86 atoms): 185 s on 16 vCPUs (AMD EPYC).", "r²SCAN+rVV10 relaxation of a slab in our DFT code, 5 runs (32 to 86 atoms): 21 to 1,133 s each on 16 vCPUs (AMD EPYC, Intel Xeon).", "r²SCAN+rVV10 single point of a slab in our DFT code, 4 runs (54 to 86 atoms): 163 to 1,511 s each on 60 vCPUs (AMD EPYC, Intel Xeon).", "r²SCAN+rVV10 single point of a slab in our DFT code (32 atoms): 70 s on 16 vCPUs (AMD EPYC)."]}